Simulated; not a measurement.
{"material": "amorphous Zn₈₀Al₁₁In₉ oxide", "family": "amorphous oxide semiconductors", "design": {"base": "Zn", "second": "In", "second_percent": 9, "third": "Al", "third_percent": 11, "fourth": null, "fourth_percent": 0}, "nominal_atomic_percent": {"Al": 5.24, "In": 4.29, "O": 52.38, "Zn": 38.1}, "method": "One cell of this glass, which learned potentials quenched from the melt and DFT then relaxed. One cell's values scatter about the glass's. Springs kept the hot anions from pairing. So fast a quench leaves more disorder than a real glass has, and the composition may really crystallise or unmix. VASP then calculated the cells in r²SCAN+rVV10 at one k-point, without spin. A cell counts as relaxed if no force is over 0.15 eV/Å. A learned potential proposes how the ions follow a strain or a field, and directions in which it slides are pinned. That can leave one cell's modulus a fifth too high. The moduli are Voigt's averages, an upper bound. Neighbours are counted within 1.32 times the cation's usual distance to its three nearest anions, and their means are over the cations. The mean bond length averages each kind of bond's median. The formation energy is from the elements' crystals and molecules, whose runs had their own cutoff and k-meshes, with no correction. The electrons' responses are plain r²SCAN's. The spectrum is of independent electrons on a finer mesh, with the empty bands raised by HSE06's shift. Tauc's line is fitted where α is 30,000 to 200,000 per cm, and no gap is given where it ends well below the cells' lowest transitions. The index is at 633 nm, from ε∞ in a finite field, with that spectrum's dispersion.", "check_against_measurements": {"summary": "Against measurements on dense films and bulk glasses of oxides and oxynitrides, this method's mean error, and its root-mean-square error in a change, were: density 1% low and 5% (45 cases); Young's modulus 18% low and 21% (29 cases); index 1% high and 3% (34 cases); dielectric constant κ 3% low and 37% (76 cases); Tauc gap 13% low and 23% (31 cases, and 1 with no value). Over amorphous materials of all sorts, they were 1% high and 2% for 50 bond lengths, and 1% high and 13% for 53 coordination numbers. No formation energy or thermal conductivity was compared.", "properties": {"density": {"bar": "met", "least_change_taken_as_resolved": "12%"}, "Young's modulus": {"bar": "missed, with an error in a change of 21% (23% among films), against a bar of 11% and 64% for predicting no change", "least_change_taken_as_resolved": "26%"}, "refractive index": {"bar": "missed, with an error in a change of 4.1% among films, against a bar of 3.5% and 19% for predicting no change", "least_change_taken_as_resolved": "7%"}, "dielectric constant κ": {"bar": "missed, with an error in a change of 37% (45% among films), against a bar of 15% and 90% for predicting no change", "least_change_taken_as_resolved": "57%"}, "mean bond length": {"bar": "missed, with an error in a change of 2.7% among films, against a bar of 2% and 22% for predicting no change", "least_change_taken_as_resolved": "4%"}, "mean coordination number": {"bar": "missed, with an error in a change of 13% (15% among films), against a bar of 10% and 69% for predicting no change", "least_change_taken_as_resolved": "17%"}}}, "atoms_in_the_cell": {"Al": 6, "In": 4, "O": 54, "Zn": 39}, "density_g_per_cm3": 5.493, "youngs_modulus_gpa": 95.702, "mean_coordination": 4.224, "mean_bond_length_angstrom": 1.971, "formation_energy_ev_per_atom": -1.804, "bulk_modulus_gpa": 114.686, "shear_modulus_gpa": 35.161, "failures": [], "structure_from_the_learned_potential": {"cubic_cell_side_angstrom": 10.697, "positions_angstrom": {"Al": [[7.337, 9.411, 6.02], [6.559, 0.666, 2.434], [0.564, 2.249, 0.136], [9.394, 4.45, 0.797], [3.176, 5.244, 6.958], [0.618, 10.097, 2.182]], "In": [[9.081, 2.155, 8.376], [0.701, 3.51, 3.27], [4.249, 2.641, 4.08], [4.043, 10.026, 8.421]], "O": [[2.004, 3.228, 0.01], [0.824, 0.721, 10.052], [7.789, 1.453, 3.511], [8.531, 2.419, 6.296], [1.121, 10.371, 6.918], [3.318, 0.98, 5.234], [5.507, 7.495, 9.789], [2.612, 3.764, 6.202], [2.698, 3.207, 2.869], [6.243, 0.091, 6.22], [6.309, 6.746, 2.305], [7.476, 8.472, 7.522], [6.945, 8.22, 4.8], [9.197, 4.956, 7.754], [5.77, 10.287, 9.588], [9.937, 7.531, 6.094], [4.003, 8.874, 4.165], [9.741, 10.389, 1.38], [9.212, 7.637, 3.017], [0.291, 1.927, 4.719], [4.374, 5.957, 5.887], [0.409, 2.716, 7.933], [4.396, 8.692, 6.899], [3.39, 5.969, 1.109], [2.686, 8.845, 9.339], [8.938, 10.102, 5.702], [9.882, 3.237, 10.226], [3.632, 4.833, 8.617], [10.492, 8.502, 8.923], [6.708, 5.829, 7.535], [4.923, 0.976, 2.933], [6.012, 4.892, 10.621], [8.622, 5.644, 10.477], [7.118, 1.441, 0.934], [7.591, 4.982, 4.777], [1.052, 8.46, 1.496], [7.011, 2.634, 8.637], [8.948, 0.125, 8.728], [8.156, 8.314, 10.623], [6.652, 9.639, 2.085], [10.693, 4.635, 4.944], [5.578, 3.786, 2.892], [0.045, 2.174, 1.811], [2.015, 6.611, 6.888], [5.352, 3.049, 5.874], [3.952, 8.848, 1.477], [0.833, 6.008, 9.685], [0.133, 5.07, 1.727], [3.402, 1.359, 8.36], [4.63, 2.33, 0.176], [2.153, 0.268, 1.736], [0.507, 9.914, 3.889], [8.256, 3.724, 1.857], [1.78, 6.859, 3.838]], "Zn": [[7.698, 6.655, 3.801], [3.335, 7.546, 5.46], [5.986, 4.963, 5.934], [10.137, 10.049, 10.123], [8.461, 8.929, 1.738], [9.712, 7.101, 9.926], [1.431, 0.344, 5.151], [0.802, 3.167, 6.117], [2.383, 9.44, 0.353], [3.701, 2.268, 6.727], [9.836, 8.735, 4.556], [5.693, 7.469, 7.78], [3.58, 3.111, 9.471], [1.509, 7.556, 8.532], [8.914, 1.621, 1.753], [6.118, 1.447, 9.919], [10.128, 9.477, 7.241], [7.56, 9.498, 9.16], [2.828, 7.485, 2.329], [3.118, 2.042, 1.357], [9.19, 1.158, 4.918], [0.12, 4.535, 8.728], [6.98, 6.664, 0.362], [1.764, 5.138, 0.479], [4.563, 10.186, 5.519], [5.699, 8.362, 3.297], [7.223, 4.655, 8.997], [3.604, 10.264, 2.845], [5.517, 8.984, 0.39], [0.251, 6.905, 2.533], [0.679, 6.403, 5.433], [4.934, 5.385, 2.091], [4.385, 5.95, 10.016], [8.494, 6.742, 7.152], [7.418, 3.475, 3.577], [9.015, 4.297, 5.93], [1.403, 0.964, 8.246], [6.686, 1.905, 6.689], [6.281, 3.316, 1.025]]}}, "structure_relaxed_by_dft": {"cubic_cell_side_angstrom": 10.684, "positions_angstrom": {"Al": [[7.317, 9.394, 6.018], [6.546, 0.664, 2.437], [0.567, 2.244, 0.134], [9.377, 4.443, 0.802], [3.171, 5.24, 6.941], [0.616, 10.086, 2.184]], "In": [[9.083, 2.174, 8.369], [0.695, 3.511, 3.263], [4.228, 2.649, 4.088], [4.067, 10.005, 8.392]], "O": [[2.005, 3.225, 0.004], [0.824, 0.715, 10.042], [7.778, 1.437, 3.516], [8.538, 2.412, 6.294], [1.112, 10.353, 6.903], [3.313, 0.986, 5.239], [5.5, 7.489, 9.764], [2.628, 3.758, 6.167], [2.692, 3.22, 2.869], [6.219, 0.078, 6.255], [6.3, 6.743, 2.299], [7.462, 8.447, 7.51], [6.925, 8.218, 4.786], [9.198, 4.936, 7.759], [5.77, 10.274, 9.57], [9.914, 7.513, 6.093], [3.98, 8.872, 4.143], [9.728, 10.377, 1.388], [9.2, 7.616, 3.012], [0.3, 1.925, 4.699], [4.371, 5.96, 5.876], [0.431, 2.722, 7.93], [4.374, 8.665, 6.873], [3.383, 5.964, 1.109], [2.673, 8.862, 9.3], [8.915, 10.085, 5.697], [9.87, 3.232, 10.218], [3.634, 4.824, 8.596], [10.467, 8.499, 8.913], [6.697, 5.804, 7.53], [4.912, 0.981, 2.94], [5.988, 4.885, 10.628], [8.604, 5.633, 10.47], [7.116, 1.435, 0.94], [7.583, 4.972, 4.776], [1.05, 8.455, 1.491], [7.012, 2.639, 8.631], [8.934, 0.14, 8.712], [8.147, 8.306, 10.612], [6.637, 9.629, 2.075], [10.677, 4.623, 4.933], [5.566, 3.783, 2.906], [0.052, 2.176, 1.807], [2.002, 6.592, 6.881], [5.349, 3.033, 5.868], [3.944, 8.848, 1.447], [0.837, 6.02, 9.687], [0.128, 5.066, 1.729], [3.418, 1.346, 8.369], [4.639, 2.325, 0.185], [2.139, 0.276, 1.731], [0.507, 9.886, 3.89], [8.248, 3.717, 1.872], [1.795, 6.857, 3.843]], "Zn": [[7.686, 6.639, 3.798], [3.304, 7.536, 5.422], [5.975, 4.946, 5.926], [10.114, 10.037, 10.115], [8.446, 8.916, 1.746], [9.706, 7.09, 9.926], [1.442, 0.337, 5.135], [0.812, 3.158, 6.107], [2.37, 9.453, 0.326], [3.704, 2.263, 6.743], [9.812, 8.716, 4.552], [5.667, 7.439, 7.747], [3.592, 3.11, 9.465], [1.5, 7.563, 8.507], [8.913, 1.613, 1.747], [6.124, 1.444, 9.904], [10.096, 9.477, 7.238], [7.554, 9.485, 9.143], [2.821, 7.49, 2.309], [3.127, 2.052, 1.36], [9.197, 1.151, 4.915], [0.153, 4.543, 8.716], [6.969, 6.654, 0.357], [1.761, 5.132, 0.488], [4.555, 10.176, 5.495], [5.676, 8.356, 3.283], [7.202, 4.648, 9.002], [3.596, 10.256, 2.815], [5.526, 8.976, 0.387], [0.254, 6.897, 2.53], [0.665, 6.391, 5.429], [4.928, 5.377, 2.086], [4.371, 5.95, 10.002], [8.476, 6.724, 7.154], [7.405, 3.456, 3.591], [9.003, 4.299, 5.932], [1.418, 0.952, 8.235], [6.692, 1.897, 6.68], [6.286, 3.311, 1.037]]}}, "run_times": ["melt and quench on the learned potential PET-MAD-S 1.6 (with VASP's single points, to correct its pressure), 6 runs (96 to 103 atoms): 3,308 to 4,840 s each on 16 vCPUs (AMD EPYC).", "r²SCAN+rVV10 relaxation in VASP, 6 runs (96 to 103 atoms): 673 to 4,550 s each on 16 vCPUs (AMD EPYC, Intel Xeon).", "r²SCAN response to a field in VASP, 4 runs (96 to 103 atoms): 2,906 to 3,533 s each on 16 vCPUs (AMD EPYC).", "r²SCAN+rVV10 force constants in VASP, 4 runs (96 to 103 atoms): 1,692 to 2,531 s each on 16 vCPUs (AMD EPYC, Intel Xeon).", "r²SCAN+rVV10 elastic constants in VASP, 6 runs (96 to 103 atoms): 1,831 to 3,534 s each on 16 vCPUs (AMD EPYC, Intel Xeon).", "HSE06 levels in VASP, 4 runs (96 to 103 atoms): 327 to 398 s each on 16 vCPUs (AMD EPYC, Intel Xeon).", "r²SCAN optical spectrum in VASP, 4 runs (96 to 103 atoms): 1,235 to 3,148 s each on 16 vCPUs (AMD EPYC, Intel Xeon).", "r²SCAN response to a field in VASP (again, by damped steps, as the Born charges had missed their sum rule) (103 atoms): 7,343 s on 16 vCPUs (AMD EPYC)."]}